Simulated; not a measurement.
{"formula": "C26H20Mn2N4O12P2", "space_group": "P-1", "property": "orbital make-up of the electronic states", "method": {"name": "r²SCAN+rVV10, with Löwdin's projections of the states", "program": "our DFT code", "known_error": "In our tests on 61 crystals, our DFT code and VASP agreed within 0.05 eV on a centre and 1 point on a share nine times in ten, but another choice of orbitals often changes a share by 10 to 60% of itself, and typically moves a centre by 0.1 eV, or by 0.3 for an early metal's d and 0.7 for a metal's p."}, "notes": ["Our DFT code projects the states on free atoms' orbitals, made orthogonal by Löwdin's method, and our own script averages over energy, so counts and shares are approximate.", "A shell's centre is the mean energy of the middle 80% of its filled states, over all its element's atoms, and its marks are the means around their 10% and 90% points. Its count includes its share of the bonds, so a formally empty shell has one too.", "Energies are from the valence-band top, and states are counted down to −12 eV. A shell may have gaps between its marks, so its centre is a mean and needn't be a level. Weight in a distant band can pull a mark far out, and the centre too.", "The shares of the highest filled and the lowest empty state are means over any states that are degenerate with them. Those within 0.3 eV can differ, since a flatter band nearby can outweigh that state.", "The rest of the states lies in shells that aren't named, such as most elements' outer s, or in no orbital, as between the atoms. Most metals' empty p shells aren't projected on, so their neighbours' counts and shares take in part of that weight.", "The remaining notes are on the crystal's structure and ground state.", "Without a U, the gap in r²SCAN+rVV10 of a compound with moments on an open d shell can be several times too narrow.", "r²SCAN+rVV10 can choose the wrong magnetic order, or give one to a crystal that really has none."], "caution": "Some of these results are doubtful; see the notes after them.", "values": {"filled_shells": {"N 2p": {"electrons_per_atom": 3.3, "centre_eV": -5.33, "lower_mark_eV": -9.0, "upper_mark_eV": -2.7}, "H 1s": {"electrons_per_atom": 0.6, "centre_eV": -7.2, "lower_mark_eV": -10.3, "upper_mark_eV": -4.4}, "Mn 3d": {"electrons_per_atom": 5.2, "centre_eV": -1.74, "lower_mark_eV": -4.7, "upper_mark_eV": -0.1}, "C 2p": {"electrons_per_atom": 2.5, "centre_eV": -6.03, "lower_mark_eV": -9.6, "upper_mark_eV": -2.5}, "P 3p": {"electrons_per_atom": 1.1, "centre_eV": -7.32, "lower_mark_eV": -9.8, "upper_mark_eV": -4.2}, "O 2p": {"electrons_per_atom": 4.9, "centre_eV": -5.0, "lower_mark_eV": -9.0, "upper_mark_eV": -2.6}}, "shares_within_0.3_eV_of_the_valence_band_top_percent": {"Mn 3d": 65, "O 2p": 18, "N 2p": 9, "C 2p": 2, "H 1s": 1, "the rest": 6}, "shares_within_0.3_eV_of_the_conduction_band_bottom_percent": {"C 2p": 69, "N 2p": 24, "Mn 3d": 2, "the rest": 4}, "shares_of_the_highest_filled_state_percent": {"Mn 3d": 62, "N 2p": 14, "O 2p": 12, "C 2p": 3, "H 1s": 1, "the rest": 7}, "shares_of_the_lowest_empty_state_percent": {"C 2p": 71, "N 2p": 22, "Mn 3d": 2, "the rest": 4}}, "structure": {"cell": {"a": 7.606, "b": 9.397, "c": 10.616, "alpha": 113.85, "beta": 91.49, "gamma": 102.43}, "sites": [["N", "2i", 0.1005, 0.2005, 0.3079], ["N", "2i", 0.3286, 0.3821, 0.2077], ["H", "2i", 0.0198, 0.3663, 0.6948], ["H", "2i", 0.0787, 1.0096, 0.7188], ["H", "2i", 0.1363, 0.9106, 0.47], ["H", "2i", 0.1464, 0.5303, 0.9395], ["H", "2i", 0.2253, 0.6314, 0.7335], ["H", "2i", 0.2904, 0.8918, 0.2084], ["H", "2i", 0.3843, 0.3028, 0.811], ["H", "2i", 0.4245, 0.7991, 0.6397], ["H", "2i", 0.4355, 0.1725, 0.5622], ["H", "2i", 0.4602, 0.4082, 0.05], ["Mn", "2i", 0.1923, 0.1236, 0.0964], ["C", "2i", 0.0119, 0.889, 0.644], ["C", "2i", 0.041, 0.3212, 0.5864], ["C", "2i", 0.0445, 0.833, 0.5051], ["C", "2i", 0.1567, 0.4207, 0.5377], ["C", "2i", 0.1826, 0.3539, 0.3961], ["C", "2i", 0.2469, 0.5835, 0.625], ["C", "2i", 0.3008, 0.4507, 0.3421], ["C", "2i", 0.3561, 0.6756, 0.5729], ["C", "2i", 0.3853, 0.6121, 0.4306], ["C", "2i", 0.4393, 0.4699, 0.1572], ["C", "2i", 0.4741, 0.3681, 0.7641], ["C", "2i", 0.4847, 0.0162, 0.9349], ["C", "2i", 0.4981, 0.7027, 0.3726], ["P", "2i", 0.0529, 0.7416, 0.0668], ["O", "2i", 0.0266, 0.881, 0.0346], ["O", "2i", 0.1185, 0.3608, 0.9191], ["O", "2i", 0.1601, 0.6462, 0.9508], ["O", "2i", 0.1809, 0.8145, 0.2103], ["O", "2i", 0.3614, 0.0826, 0.9291], ["O", "2i", 0.4106, 0.0287, 0.1559]], "relaxed_in": "r²SCAN+rVV10", "starting_structure": "a measured one from the Crystallography Open Database"}, "ground_state": {"method": "r²SCAN+rVV10", "program": "our DFT code", "energy_above_hull_meV_per_atom": 177, "magnetic_order": "antiferromagnetic"}, "notes_on_the_results": {"notes": ["What a shell has below the lowest energy that is counted, as in the 2s bands of N, O and F, is left out, so its count can be short. That limit may run through a band here, so the marks and centres of H 1s may depend on it."]}, "run_times": {"this_property": ["Our DFT code, r²SCAN+rVV10 single point with density of states (66 atoms, 36 k-points, 336-point k-mesh for the density of states, spin-polarised): 14 min on 16 vCPUs (AMD EPYC)."]}}